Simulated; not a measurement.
{"material": "amorphous Sc₀.₆Ti₀.₄O₁.₇ on Si", "family": "amorphous insulators on silicon, germanium and other cubic channels", "design": {"channel": "Si", "host": "Sc", "guest": "Ti", "share": 0.4, "nitrogen": 0}, "what": "one periodic stack of amorphous Sc₀.₆Ti₀.₄O₁.₇ and Si(001), with two interfaces", "formula": "Sc26Ti17O89Si88", "method": "A stack is periodic, with two abrupt interfaces on Si(001), and has no native oxide, interlayer, hydrogen or fixed charge. The insulator has just enough extra anions to take the electrons of the faces' cut bonds. The insulator was melted and quenched between the faces by the learned potential PET-MAD, with every mass set to 25 u, under restraints that keep the channel whole, its back bonds free of anions, the anions apart and the film unpolarised. Then r²SCAN relaxed it for up to about eight steps at one k-point, with the channel's inner planes held, and lined up the two sides by the potentials at their atoms. The insulator's edges are medians over 6 cells of the glass alone, which PET-MAD quenched and r²SCAN relaxed. They are from PBE0 with 1/ε∞ of exact exchange, in one snapshot of PET-MAD's zero-point and 300 K vibrations. The channel's edges are HSE06's at r²SCAN's lattice, with the valence edge raised as spin–orbit coupling raises r²SCAN's. The code is our DFT code, but for the channel's lattice and spin–orbit shift and the glass's ε∞, which are VASP's.", "check_against_measurements": {"summary": "This method failed its check, against internal photoemission from one group on 12 channels and photoemission from seven groups on silicon. Between channels, a change in the insulator's conduction edge over the channel's valence edge was 0.68 eV off (root mean square), where 0.5 was allowed and predicting no change gives 0.70. A change of insulator was 0.69 eV off for electrons, against 0.64, and 0.87 for holes, against 0.92. Without silica, both were about twice as far off as predicting no change. Against internal photoemission, the conduction edges of insulators other than silica lay 0.5 eV too low on silicon, on average, and 0.5 eV too high on germanium. Barriers for holes were 0.7 eV too high on average, and Al₂O₃'s and HfO₂'s on silicon 0.9 to 2.3 eV too high. Nine of the alloy channels weren't compared, SiGe among them. The channel's gap, which the barrier for electrons subtracts, is unchecked, as are the density, the permittivity and the bonds.", "properties": {}}, "caveats": ["The potential feels no long-range field, and it sets where the ions near the interface end up, and so the interface's dipole. Melting eight pairs again in r²SCAN moved their mean barriers by up to 0.7 eV, and the standard errors leave that out.", "A stack has a gap if r²SCAN gives it over 0.3 eV at its one k-point. The others are averaged in, and the mean is unsound if they are the majority.", "By our own rule, a cell is partly crystallised if its cations' strongest Bragg peak is over half a perfect crystal's. Glassy ones have 0.15 to 0.4 of it, and some lie between.", "The hybrid's gaps of these glasses can miss those of real films by about 2 eV either way. Silica's is 9.9 eV against a measured 8.9 (Afanas'ev and Stesmans, 2000)."], "against_photoemission": "This very pair wasn't compared. In the check's Sc₂O₃ on Si, the insulator's conduction edge over the channel's valence edge is 0.33 eV below one group's measured value, and the barrier for holes is 0.51 eV above what follows from that group's gap of the insulator. This design may miss by another amount.", "this_stack": {"electron_barrier_ev": 0.633, "hole_barrier_ev": 3.483, "r2scan_gap_at_one_k_point_ev": 0.66}, "mean_of_all_stacks": {"electron_barrier_ev": 0.532, "hole_barrier_ev": 3.584, "percent_with_a_gap": 70.0}, "partly_crystallised": false, "strongest_bragg_peak_of_the_cations": 0.226, "mean_atom_of_the_channel_faces": {"bonds_to_insulator_anions": 2.0, "bonds_to_insulator_cations": 0.0, "bonds_along_the_face": 0.0, "share_with_under_four_bonds": 0.0}, "largest_force_left_ev_angstrom": 0.07, "quench_ps": 13.8, "structure_from_learned_potential": {"lattice_angstrom": [[10.88, 0.0, 0.0], [0.0, 10.88, 0.0], [0.0, 0.0, 30.819]], "sites_fractional": [["Si", 0.0195, 0.0164, 0.4377], ["Si", 0.2232, 0.2242, 0.4455], ["Si", 0.9939, 0.4627, 0.4464], ["Si", 0.2778, 0.769, 0.4419], ["Si", 0.4786, 0.9858, 0.4455], ["Si", 0.7752, 0.266, 0.4439], ["Si", 0.5082, 0.5225, 0.4436], ["Si", 0.7285, 0.7209, 0.4378], ["Si", 0.1259, 0.366, 0.3971], ["Si", 0.3735, 0.1263, 0.4005], ["Si", 0.1314, 0.873, 0.3974], ["Si", 0.3792, 0.6291, 0.3958], ["Si", 0.6253, 0.376, 0.4021], ["Si", 0.8776, 0.1283, 0.3962], ["Si", 0.6236, 0.8774, 0.3996], ["Si", 0.8833, 0.6134, 0.4008], ["Si", 0.0004, 0.2499, 0.3515], ["Si", 0.2532, 0.0012, 0.3535], ["Si", 0.0004, 0.7474, 0.3551], ["Si", 0.25, 0.4992, 0.3544], ["Si", 0.5007, 0.2515, 0.356], ["Si", 0.7501, 0.0003, 0.3543], ["Si", 0.5024, 0.7544, 0.3525], ["Si", 0.7499, 0.4981, 0.3549], ["Si", 0.125, 0.125, 0.3089], ["Si", 0.375, 0.375, 0.3089], ["Si", 0.125, 0.625, 0.3089], ["Si", 0.375, 0.875, 0.3089], ["Si", 0.625, 0.125, 0.3089], ["Si", 0.875, 0.375, 0.3089], ["Si", 0.625, 0.625, 0.3089], ["Si", 0.875, 0.875, 0.3089], ["Si", 0.0, 0.0, 0.2648], ["Si", 0.25, 0.25, 0.2648], ["Si", 0.0, 0.5, 0.2648], ["Si", 0.25, 0.75, 0.2648], ["Si", 0.5, 0.0, 0.2648], ["Si", 0.75, 0.25, 0.2648], ["Si", 0.5, 0.5, 0.2648], ["Si", 0.75, 0.75, 0.2648], ["Si", 0.125, 0.375, 0.2206], ["Si", 0.375, 0.125, 0.2206], ["Si", 0.125, 0.875, 0.2206], ["Si", 0.375, 0.625, 0.2206], ["Si", 0.625, 0.375, 0.2206], ["Si", 0.875, 0.125, 0.2206], ["Si", 0.625, 0.875, 0.2206], ["Si", 0.875, 0.625, 0.2206], ["Si", 0.0, 0.25, 0.1765], ["Si", 0.25, 0.0, 0.1765], ["Si", 0.0, 0.75, 0.1765], ["Si", 0.25, 0.5, 0.1765], ["Si", 0.5, 0.25, 0.1765], ["Si", 0.75, 0.0, 0.1765], ["Si", 0.5, 0.75, 0.1765], ["Si", 0.75, 0.5, 0.1765], ["Si", 0.125, 0.125, 0.1324], ["Si", 0.375, 0.375, 0.1324], ["Si", 0.125, 0.625, 0.1324], ["Si", 0.375, 0.875, 0.1324], ["Si", 0.625, 0.125, 0.1324], ["Si", 0.875, 0.375, 0.1324], ["Si", 0.625, 0.625, 0.1324], ["Si", 0.875, 0.875, 0.1324], ["Si", 0.0043, 0.0006, 0.0875], ["Si", 0.2452, 0.2548, 0.0868], ["Si", 0.997, 0.5033, 0.0855], ["Si", 0.2527, 0.7529, 0.086], ["Si", 0.5003, 0.9992, 0.0914], ["Si", 0.7459, 0.257, 0.0899], ["Si", 0.4984, 0.5036, 0.086], ["Si", 0.7549, 0.7453, 0.0871], ["Si", 0.1208, 0.3786, 0.0394], ["Si", 0.3814, 0.1278, 0.0487], ["Si", 0.1354, 0.8865, 0.0404], ["Si", 0.3805, 0.6314, 0.0392], ["Si", 0.6321, 0.3855, 0.0427], ["Si", 0.8792, 0.1378, 0.0491], ["Si", 0.6268, 0.8769, 0.0486], ["Si", 0.8776, 0.6314, 0.037], ["Si", 0.9691, 0.2695, 0.997], ["Si", 0.2932, 0.9931, 0.9983], ["Si", 0.028, 0.7495, 0.9951], ["Si", 0.2249, 0.531, 0.9977], ["Si", 0.5282, 0.2284, 0.0067], ["Si", 0.7367, 0.0253, 0.0106], ["Si", 0.498, 0.7815, 0.9977], ["Si", 0.767, 0.4844, 0.9914], ["O", 0.5297, 0.0295, 0.9098], ["O", 0.517, 0.752, 0.5327], ["O", 0.3807, 0.6517, 0.6613], ["O", 0.5073, 0.2552, 0.551], ["Ti", 0.2117, 0.7584, 0.5456], ["O", 0.5125, 0.0365, 0.4945], ["Sc", 0.8956, 0.8637, 0.5277], ["O", 0.271, 0.7177, 0.7703], ["O", 0.4261, 0.2351, 0.7101], ["O", 0.5778, 0.7631, 0.9531], ["Sc", 0.6758, 0.903, 0.9171], ["O", 0.4774, 0.4602, 0.6224], ["Ti", 0.6296, 0.1528, 0.5357], ["O", 0.5653, 0.5668, 0.7172], ["O", 0.6887, 0.9423, 0.8021], ["O", 0.7017, 0.5303, 0.9474], ["O", 0.2038, 0.3642, 0.657], ["O", 0.3398, 0.0957, 0.8616], ["Ti", 0.6508, 0.5532, 0.781], ["Sc", 0.3114, 0.2215, 0.5553], ["O", 0.9377, 0.5474, 0.706], ["O", 0.0495, 0.9634, 0.884], ["O", 0.2665, 0.2795, 0.4921], ["O", 0.6761, 0.5392, 0.5561], ["O", 0.2853, 0.0679, 0.9519], ["O", 0.3575, 0.8712, 0.8291], ["O", 0.4585, 0.0278, 0.7733], ["O", 0.8713, 0.377, 0.9816], ["Sc", 0.5047, 0.211, 0.7708], ["O", 0.7606, 0.9041, 0.7086], ["Sc", 0.2961, 0.4948, 0.6207], ["O", 0.4755, 0.6009, 0.7934], ["Sc", 0.3329, 0.8949, 0.7609], ["O", 0.3125, 0.4996, 0.7268], ["O", 0.0787, 0.3345, 0.7541], ["Sc", 0.0352, 0.1703, 0.78], ["O", 0.054, 0.7999, 0.5503], ["O", 0.9773, 0.2707, 0.6359], ["O", 0.7464, 0.6919, 0.7605], ["O", 0.7949, 0.7596, 0.8943], ["O", 0.7691, 0.7596, 0.5668], ["Sc", 0.7505, 0.7749, 0.8274], ["O", 0.2759, 0.3858, 0.5687], ["O", 0.3318, 0.2766, 0.7878], ["O", 0.9158, 0.5388, 0.6083], ["O", 0.3975, 0.2981, 0.8858], ["O", 0.2748, 0.919, 0.5456], ["Ti", 0.3392, 0.8167, 0.6495], ["O", 0.5876, 0.8229, 0.8654], ["Sc", 0.255, 0.4851, 0.5126], ["Sc", 0.8777, 0.1453, 0.6], ["Sc", 0.617, 0.3906, 0.5863], ["O", 0.3796, 0.8744, 0.4562], ["O", 0.4234, 0.4905, 0.4846], ["Sc", 0.3345, 0.6903, 0.8352], ["O", 0.0838, 0.4945, 0.486], ["O", 0.7148, 0.1952, 0.4851], ["Ti", 0.5553, 0.5817, 0.6589], ["O", 0.6246, 0.7193, 0.6385], ["Sc", 0.9946, 0.7863, 0.8835], ["O", 0.2779, 0.4727, 0.953], ["Sc", 0.5012, 0.9797, 0.8427], ["Sc", 0.4619, 0.9175, 0.5467], ["Ti", 0.7472, 0.0877, 0.8272], ["Sc", 0.0792, 0.7653, 0.7871], ["Ti", 0.4111, 0.1403, 0.9193], ["O", 0.1329, 0.1711, 0.8351], ["O", 0.8801, 0.3675, 0.4593], ["Sc", 0.5993, 0.9367, 0.7401], ["O", 0.7709, 0.7676, 0.4862], ["Ti", 0.9806, 0.479, 0.7574], ["O", 0.9298, 0.8065, 0.822], ["Sc", 0.1948, 0.9802, 0.8456], ["Ti", 0.2726, 0.2655, 0.8411], ["Ti", 0.8531, 0.7567, 0.7121], ["Ti", 0.3468, 0.4563, 0.9001], ["Sc", 0.1085, 0.9709, 0.5856], ["O", 0.6331, 0.1249, 0.9951], ["O", 0.5364, 0.0145, 0.6804], ["O", 0.6805, 0.5954, 0.8366], ["O", 0.2024, 0.1513, 0.6976], ["Ti", 0.7599, 0.3014, 0.7624], ["O", 0.8214, 0.4551, 0.7798], ["O", 0.3414, 0.152, 0.6254], ["O", 0.0058, 0.8128, 0.7253], ["O", 0.9337, 0.0086, 0.5642], ["O", 0.1598, 0.7578, 0.8512], ["O", 0.9967, 0.8229, 0.9506], ["Sc", 0.6295, 0.6404, 0.9022], ["O", 0.8558, 0.7364, 0.6547], ["O", 0.0575, 0.0381, 0.644], ["O", 0.475, 0.8015, 0.7326], ["O", 0.0519, 0.5866, 0.7891], ["O", 0.3868, 0.8791, 0.9872], ["O", 0.5997, 0.1546, 0.8323], ["O", 0.8206, 0.2986, 0.708], ["O", 0.7929, 0.9688, 0.9657], ["O", 0.1214, 0.1161, 0.4563], ["O", 0.6235, 0.6196, 0.4605], ["O", 0.0002, 0.1807, 0.9563], ["Ti", 0.4052, 0.6283, 0.74], ["O", 0.2586, 0.6114, 0.5682], ["Sc", 0.634, 0.927, 0.6326], ["O", 0.1477, 0.1575, 0.5801], ["Sc", 0.8056, 0.0965, 0.7014], ["O", 0.4508, 0.8842, 0.6134], ["O", 0.736, 0.2446, 0.5731], ["O", 0.2046, 0.8201, 0.6182], ["O", 0.1572, 0.9627, 0.779], ["O", 0.6191, 0.0093, 0.5695], ["Sc", 0.2578, 0.3298, 0.7229], ["Sc", 0.9407, 0.0296, 0.929], ["Sc", 0.0985, 0.9794, 0.7039], ["O", 0.7076, 0.4881, 0.6415], ["O", 0.2365, 0.4351, 0.8571], ["O", 0.679, 0.1402, 0.7485], ["O", 0.8606, 0.204, 0.803], ["O", 0.4361, 0.5929, 0.8862], ["O", 0.4645, 0.255, 0.9603], ["O", 0.2365, 0.7045, 0.4879], ["Sc", 0.8898, 0.4265, 0.6591], ["O", 0.9651, 0.077, 0.7307], ["O", 0.7949, 0.0337, 0.8809], ["Ti", 0.6599, 0.6818, 0.5265], ["O", 0.6086, 0.3734, 0.773], ["Ti", 0.7895, 0.6382, 0.6116], ["O", 0.9487, 0.9442, 0.4748], ["Ti", 0.1405, 0.2083, 0.6392], ["Ti", 0.382, 0.1015, 0.6779], ["O", 0.1242, 0.6362, 0.9827], ["O", 0.2911, 0.9334, 0.6934], ["O", 0.7693, 0.0619, 0.6403]]}, "structure_after_r2scan": {"lattice_angstrom": [[10.88, 0.0, 0.0], [0.0, 10.88, 0.0], [0.0, 0.0, 30.819]], "sites_fractional": [["Si", 0.0185, 0.0154, 0.4372], ["Si", 0.2203, 0.2223, 0.4436], ["Si", 0.9893, 0.4616, 0.4456], ["Si", 0.2767, 0.7682, 0.4403], ["Si", 0.4753, 0.9829, 0.4438], ["Si", 0.7725, 0.2662, 0.4433], ["Si", 0.5055, 0.52, 0.4424], ["Si", 0.7247, 0.7194, 0.4367], ["Si", 0.1228, 0.3661, 0.397], ["Si", 0.372, 0.1254, 0.3999], ["Si", 0.1294, 0.8722, 0.3971], ["Si", 0.3777, 0.6276, 0.3951], ["Si", 0.6233, 0.3743, 0.4017], ["Si", 0.8757, 0.1277, 0.3967], ["Si", 0.6222, 0.8767, 0.3991], ["Si", 0.8812, 0.6136, 0.4009], ["Si", 0.9987, 0.2483, 0.3514], ["Si", 0.2518, 0.9997, 0.353], ["Si", 0.9991, 0.7466, 0.3547], ["Si", 0.2482, 0.4977, 0.3539], ["Si", 0.4999, 0.2501, 0.3553], ["Si", 0.7498, 0.0001, 0.354], ["Si", 0.5013, 0.7535, 0.3519], ["Si", 0.7489, 0.4974, 0.3546], ["Si", 0.125, 0.125, 0.3089], ["Si", 0.375, 0.375, 0.3089], ["Si", 0.125, 0.625, 0.3089], ["Si", 0.375, 0.875, 0.3089], ["Si", 0.625, 0.125, 0.3089], ["Si", 0.875, 0.375, 0.3089], ["Si", 0.625, 0.625, 0.3089], ["Si", 0.875, 0.875, 0.3089], ["Si", 0.0, 0.0, 0.2648], ["Si", 0.25, 0.25, 0.2648], ["Si", 0.0, 0.5, 0.2648], ["Si", 0.25, 0.75, 0.2648], ["Si", 0.5, 0.0, 0.2648], ["Si", 0.75, 0.25, 0.2648], ["Si", 0.5, 0.5, 0.2648], ["Si", 0.75, 0.75, 0.2648], ["Si", 0.125, 0.375, 0.2206], ["Si", 0.375, 0.125, 0.2206], ["Si", 0.125, 0.875, 0.2206], ["Si", 0.375, 0.625, 0.2206], ["Si", 0.625, 0.375, 0.2206], ["Si", 0.875, 0.125, 0.2206], ["Si", 0.625, 0.875, 0.2206], ["Si", 0.875, 0.625, 0.2206], ["Si", 0.0, 0.25, 0.1765], ["Si", 0.25, 0.0, 0.1765], ["Si", 0.0, 0.75, 0.1765], ["Si", 0.25, 0.5, 0.1765], ["Si", 0.5, 0.25, 0.1765], ["Si", 0.75, 0.0, 0.1765], ["Si", 0.5, 0.75, 0.1765], ["Si", 0.75, 0.5, 0.1765], ["Si", 0.125, 0.125, 0.1324], ["Si", 0.375, 0.375, 0.1324], ["Si", 0.125, 0.625, 0.1324], ["Si", 0.375, 0.875, 0.1324], ["Si", 0.625, 0.125, 0.1324], ["Si", 0.875, 0.375, 0.1324], ["Si", 0.625, 0.625, 0.1324], ["Si", 0.875, 0.875, 0.1324], ["Si", 0.0036, 1.0, 0.0877], ["Si", 0.2447, 0.2542, 0.087], ["Si", 0.9965, 0.5017, 0.0854], ["Si", 0.2524, 0.7525, 0.0861], ["Si", 0.5001, 0.9985, 0.0913], ["Si", 0.7457, 0.2557, 0.0898], ["Si", 0.4983, 0.5026, 0.0863], ["Si", 0.7541, 0.7448, 0.087], ["Si", 0.1177, 0.3738, 0.0391], ["Si", 0.3779, 0.1251, 0.0487], ["Si", 0.1314, 0.8837, 0.0404], ["Si", 0.378, 0.628, 0.0393], ["Si", 0.628, 0.3816, 0.0425], ["Si", 0.8761, 0.1328, 0.0487], ["Si", 0.6239, 0.8733, 0.048], ["Si", 0.8748, 0.628, 0.0369], ["Si", 0.9648, 0.2641, 0.997], ["Si", 0.2891, 0.9888, 0.9994], ["Si", 0.0249, 0.7439, 0.9958], ["Si", 0.2214, 0.5275, 0.9986], ["Si", 0.5246, 0.224, 0.0067], ["Si", 0.7318, 0.0222, 0.0104], ["Si", 0.4923, 0.7781, 0.998], ["Si", 0.7648, 0.4789, 0.9927], ["O", 0.5194, 0.0257, 0.9101], ["O", 0.5141, 0.7482, 0.5324], ["O", 0.3717, 0.6491, 0.6626], ["O", 0.4963, 0.2498, 0.5503], ["Ti", 0.2061, 0.753, 0.5432], ["O", 0.5082, 0.0353, 0.4932], ["Sc", 0.89, 0.8581, 0.5257], ["O", 0.261, 0.7133, 0.7691], ["O", 0.4143, 0.2285, 0.7101], ["O", 0.568, 0.757, 0.952], ["Sc", 0.6653, 0.8991, 0.9172], ["O", 0.4658, 0.4583, 0.6213], ["Ti", 0.6197, 0.1485, 0.5333], ["O", 0.5569, 0.5628, 0.7161], ["O", 0.693, 0.9398, 0.7982], ["O", 0.6975, 0.5238, 0.9483], ["O", 0.1961, 0.3548, 0.6555], ["O", 0.3288, 0.0913, 0.8619], ["Ti", 0.6372, 0.5473, 0.7801], ["Sc", 0.3031, 0.2193, 0.5525], ["O", 0.9696, 0.5092, 0.7001], ["O", 0.0406, 0.9529, 0.8837], ["O", 0.2639, 0.279, 0.4905], ["O", 0.6667, 0.5336, 0.5558], ["O", 0.2765, 0.0631, 0.9526], ["O", 0.3453, 0.8664, 0.8291], ["O", 0.4489, 0.0235, 0.7739], ["O", 0.8684, 0.3723, 0.9811], ["Sc", 0.4941, 0.2072, 0.7708], ["O", 0.7428, 0.903, 0.7029], ["Sc", 0.285, 0.4902, 0.6191], ["O", 0.4661, 0.5956, 0.7915], ["Sc", 0.3228, 0.8906, 0.7607], ["O", 0.303, 0.4921, 0.7264], ["O", 0.0751, 0.318, 0.7559], ["Sc", 0.0268, 0.1543, 0.779], ["O", 0.0486, 0.7944, 0.5486], ["O", 0.9675, 0.2581, 0.6342], ["O", 0.7357, 0.6907, 0.7597], ["O", 0.7816, 0.7499, 0.8941], ["O", 0.7672, 0.7493, 0.5661], ["Sc", 0.7406, 0.7705, 0.8271], ["O", 0.2672, 0.3825, 0.5673], ["O", 0.3229, 0.272, 0.7886], ["O", 0.906, 0.5265, 0.6045], ["O", 0.3876, 0.2932, 0.8854], ["O", 0.2686, 0.914, 0.5445], ["Ti", 0.3312, 0.8127, 0.6478], ["O", 0.5811, 0.8267, 0.8631], ["Sc", 0.251, 0.482, 0.5102], ["Sc", 0.8669, 0.141, 0.596], ["Sc", 0.6036, 0.3847, 0.585], ["O", 0.3776, 0.8722, 0.4569], ["O", 0.4227, 0.4886, 0.4842], ["Sc", 0.3244, 0.685, 0.8343], ["O", 0.0786, 0.4938, 0.4858], ["O", 0.7097, 0.1949, 0.4845], ["Ti", 0.5475, 0.5775, 0.6575], ["O", 0.6133, 0.7155, 0.6363], ["Sc", 0.9871, 0.7758, 0.8839], ["O", 0.2737, 0.4672, 0.9535], ["Sc", 0.4874, 0.9789, 0.8435], ["Sc", 0.4561, 0.9131, 0.544], ["Ti", 0.7406, 0.0809, 0.8272], ["Sc", 0.0677, 0.7566, 0.7864], ["Ti", 0.4005, 0.137, 0.9203], ["O", 0.1216, 0.1624, 0.835], ["O", 0.8761, 0.3673, 0.4601], ["Sc", 0.5881, 0.9364, 0.7393], ["O", 0.7647, 0.7662, 0.4856], ["Ti", 0.9793, 0.4632, 0.7549], ["O", 0.9212, 0.7951, 0.8228], ["Sc", 0.1844, 0.9753, 0.8458], ["Ti", 0.2599, 0.2599, 0.8415], ["Ti", 0.8324, 0.7616, 0.7133], ["Ti", 0.336, 0.4506, 0.8997], ["Sc", 0.1027, 0.9655, 0.5829], ["O", 0.6306, 0.123, 0.9941], ["O", 0.5233, 0.0091, 0.679], ["O", 0.67, 0.5896, 0.8354], ["O", 0.1922, 0.1439, 0.6968], ["Ti", 0.7493, 0.2964, 0.76], ["O", 0.8131, 0.4517, 0.7733], ["O", 0.3317, 0.1451, 0.6245], ["O", 0.9903, 0.8098, 0.7253], ["O", 0.9263, 0.0007, 0.5634], ["O", 0.1497, 0.7451, 0.8506], ["O", 0.9886, 0.8157, 0.9509], ["Sc", 0.6254, 0.6318, 0.9034], ["O", 0.8386, 0.701, 0.6603], ["O", 0.0555, 0.0281, 0.6421], ["O", 0.4666, 0.7992, 0.734], ["O", 0.0439, 0.5789, 0.7854], ["O", 0.3827, 0.8762, 0.9864], ["O", 0.5912, 0.1464, 0.8313], ["O", 0.8076, 0.2919, 0.705], ["O", 0.785, 0.9645, 0.9648], ["O", 0.1197, 0.1149, 0.4565], ["O", 0.621, 0.6171, 0.4596], ["O", 0.9947, 0.1742, 0.956], ["Ti", 0.3932, 0.6236, 0.7379], ["O", 0.2538, 0.6077, 0.5668], ["Sc", 0.6241, 0.9238, 0.6313], ["O", 0.1411, 0.1525, 0.5785], ["Sc", 0.7952, 0.0972, 0.6984], ["O", 0.4416, 0.8807, 0.6112], ["O", 0.724, 0.2409, 0.572], ["O", 0.1974, 0.8138, 0.6169], ["O", 0.1448, 0.9593, 0.7785], ["O", 0.6119, 0.0051, 0.568], ["Sc", 0.2473, 0.3219, 0.722], ["Sc", 0.9362, 0.0205, 0.9305], ["Sc", 0.088, 0.9699, 0.702], ["O", 0.6962, 0.4797, 0.6397], ["O", 0.2215, 0.4267, 0.8581], ["O", 0.6634, 0.1387, 0.7449], ["O", 0.8498, 0.1961, 0.7998], ["O", 0.4253, 0.5858, 0.8841], ["O", 0.459, 0.2504, 0.9601], ["O", 0.2331, 0.7011, 0.4859], ["Sc", 0.8835, 0.4139, 0.656], ["O", 0.9542, 0.0704, 0.7274], ["O", 0.7878, 0.0244, 0.8801], ["Ti", 0.6551, 0.6759, 0.5251], ["O", 0.5997, 0.3689, 0.7742], ["Ti", 0.78, 0.6243, 0.6095], ["O", 0.9482, 0.9428, 0.4747], ["Ti", 0.1332, 0.1997, 0.6378], ["Ti", 0.3701, 0.0953, 0.6771], ["O", 0.1233, 0.6335, 0.9821], ["O", 0.2816, 0.9263, 0.6929], ["O", 0.7604, 0.0581, 0.6376]]}, "definitions": "The barrier for holes is the channel's valence edge less the insulator's, and that for electrons is the insulator's conduction edge less the channel's. By our own rule, the glass's valence edge passes over one filled level for every 20 anions, which in oxides usually puts it 0.2 to 0.7 eV under the highest, and with nitrogen can put it further. Its conduction edge passes over up to as many empty levels that are spread over fewer than ten atoms.", "run_times": ["r²SCAN and HSE06 on the channel's crystal in our DFT code (8 atoms): 26 s on 16 vCPUs (Intel Xeon).", "melt, quench and vibrations of the glass with PET-MAD, 6 runs (108 atoms): 1,281 to 2,616 s each on 4 vCPUs (AMD EPYC, Intel Xeon).", "r²SCAN relaxation of the glass in our DFT code, 6 runs (108 atoms): 129 to 663 s each on 16 vCPUs (AMD EPYC, Intel Xeon).", "levels of the glass in our DFT code, once with HSE06 and twice with dielectric-dependent PBE0, 6 runs (108 atoms): 391 to 522 s each on 16 vCPUs (AMD EPYC, Intel Xeon).", "melt and quench of the insulator on the channel with PET-MAD, 10 runs (220 atoms): 527 to 1,508 s each on 16 vCPUs (AMD EPYC, Intel Xeon).", "r²SCAN relaxation of the stack in our DFT code, 10 runs (220 atoms): 136 to 450 s each on 16 vCPUs (AMD EPYC, Intel Xeon)."]}